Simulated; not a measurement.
{"formula": "Sr2Pd4Ge3Sb", "space_group": "P-4m2", "property": "Bader charges", "method": {"name": "r²SCAN, with Bader's analysis of the density", "program": "our DFT code", "known_error": "In our tests on over 100 crystals, our DFT code's and VASP's mean charges of an element differed by 0.01 e in the median, and by about 0.3 e at most, in perchlorates, where our DFT code's match a calculation with all the electrons."}, "notes": ["Sites are numbered by element in the order of the structure's list, and are given only where an element's atoms differ by 0.05 e or more.", "A Bader charge is not an oxidation state: in a salt it's usually smaller, and in an alloy it also counts how the atoms share the space.", "Our own script averages the atoms' charges, and gives any maximum of the density on a bond between two like atoms of a non-metal or metalloid to those atoms.", "Electrons between the atoms, as in an electride, count as an atom's unless the density has a maximum there.", "The values leave out spin–orbit coupling."], "structure": {"cell": {"a": 4.484, "c": 10.304}, "sites": [["Sr", "2g", 0, 0.5, 0.2448], ["Pd", "1a", 0, 0, 0], ["Pd", "1b", 0.5, 0.5, 0], ["Pd", "2g", 0, 0.5, 0.6399], ["Ge", "1c", 0.5, 0.5, 0.5], ["Ge", "2g", 0, 0.5, 0.8842], ["Sb", "1d", 0, 0, 0.5]], "relaxed_in": "r²SCAN", "starting_structure": "a calculated one from the Alexandria database"}, "values": {"mean_charges_e": {"Sr": 1.42, "Pd": -0.68, "Ge": -0.03, "Sb": -0.02}, "charges_of_unlike_sites_e": {"Pd1": -0.6, "Pd2": -0.6, "Pd3": -0.77}, "mean_basin_volumes_Å3": {"Sr": 18.5, "Pd": 21.9, "Ge": 19.5, "Sb": 24.2}}, "ground_state": {"method": "r²SCAN", "program": "our DFT code", "energy_above_hull_meV_per_atom": 32, "magnetic_order": "none"}, "run_times": {"this_property": ["Our DFT code, r²SCAN single point with Bader charges (10 atoms, 432 k-points): 31 s on 4 vCPUs (AMD EPYC)."]}}